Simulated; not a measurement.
{"formula": "CsAs4O6Br", "space_group": "P6/mmm", "property": "electric field gradients and quadrupole couplings", "method": {"name": "r²SCAN+rVV10", "program": "dft", "known_error": "In our tests on 74 crystals, 83 quadrupole couplings of various elements lay typically 10% from the measured ones, and within 25% four times in five, though small ones can be far off."}, "notes": ["The gradients are for atoms at rest. Vzz is the tensor's principal value of largest size. A coupling is the size of eQVzz/h, for the isotope's tabulated quadrupole moment Q (Stone, IAEA, INDC(NDS)-0833, 2021).", "The remaining notes are on the crystal's structure and ground state.", "The gap in r²SCAN+rVV10 is typically 20 to 30% too narrow, by our tests."], "caution": "Some of these results are doubtful; see the notes after them.", "values": {"sites": {"Cs": {"Vzz_1e21_V_per_m2": 1.57, "asymmetry": 0.0, "isotope": "133Cs", "quadrupole_coupling_size_MHz": 0.13, "highest_NQR_line_MHz": 0.028}, "As": {"Vzz_1e21_V_per_m2": -24.9, "asymmetry": 0.0, "isotope": "75As", "quadrupole_coupling_size_MHz": 187, "highest_NQR_line_MHz": 93.6}, "O": {"Vzz_1e21_V_per_m2": 10.3, "asymmetry": 0.88, "isotope": "17O", "quadrupole_coupling_size_MHz": 6.36, "highest_NQR_line_MHz": 1.72}, "Br": {"Vzz_1e21_V_per_m2": 0.65, "asymmetry": 0.0, "Vzz_axis": "along c", "isotope": "79Br", "quadrupole_coupling_size_MHz": 4.85, "highest_NQR_line_MHz": 2.43}}}, "structure": {"cell": {"a": 5.274, "c": 9.454}, "sites": [["Cs", "1a", 0, 0, 0], ["As", "4h", "1/3", "2/3", 0.3052], ["O", "6i", 0.5, 0, 0.2023], ["Br", "1b", 0, 0, 0.5]], "relaxed_in": "r²SCAN+rVV10", "starting_structure": "a calculated one, made by putting other elements into a structure from the Materials Project or the Crystallography Open Database and relaxing it with the learned potential PET-OMat"}, "ground_state": {"method": "r²SCAN+rVV10", "program": "dft", "energy_above_hull_meV_per_atom": 0, "magnetic_order": "none"}, "notes_on_the_results": {"notes": ["By Löwdin's projections, Br's p orbital along the axis of Vzz holds 1.87 electrons, and the two across it 1.86 each on average. These counts move charge from anions to cations, so they compare only between sites with like neighbours, and to about 0.03 electron. In our tests an imbalance of under 0.2 electron followed the gradient poorly.", "Where the asymmetry is near 1, Vzz's sign and axis say little."]}, "run_times": {"this_property": ["r²SCAN+rVV10 single point with electric field gradients (12 atoms, 196 k-points): 11 s on 4 vCPUs (AMD EPYC).", "r²SCAN+rVV10 single point (12 atoms, 196 k-points): 32 s on 4 vCPUs (Intel Xeon).", "Together these used 2.9 vCPU-minutes."]}}